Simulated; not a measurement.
{"formula": "C15H20O3", "space_group": "P2_1", "property": "orbital make-up of the electronic states", "method": {"name": "r²SCAN+rVV10, with Löwdin's projections of the states", "program": "our DFT code", "known_error": "In our tests on 61 crystals, our DFT code and VASP agreed within 0.05 eV on a centre and 1 point on a share nine times in ten, but another choice of orbitals often changes a share by 10 to 60% of itself, and typically moves a centre by 0.1 eV, or by 0.3 for an early metal's d and 0.7 for a metal's p."}, "notes": ["Our DFT code projects the states on free atoms' orbitals, made orthogonal by Löwdin's method, and our own script averages over energy, so counts and shares are approximate.", "A shell's centre is the mean energy of the middle 80% of its filled states, over all its element's atoms, and its marks are the means around their 10% and 90% points. Its count includes its share of the bonds, so a formally empty shell has one too.", "What a shell has below the lowest energy that is counted, as in the 2s bands of N, O and F, is left out, so its count can be short.", "Energies are from the valence-band top, and states are counted down to −12 eV. A shell may have gaps between its marks, so its centre is a mean and needn't be a level. Weight in a distant band can pull a mark far out, and the centre too.", "The shares of the highest filled and the lowest empty state are means over any states that are degenerate with them. Those within 0.3 eV can differ, since a flatter band nearby can outweigh that state.", "The rest of the states lies in shells that aren't named, such as most elements' outer s, or in no orbital, as between the atoms.", "The remaining notes are on the crystal's structure and ground state.", "In a crystal of molecules, the gap in r²SCAN+rVV10 was typically 35 to 45% narrower than by G₀W₀ in our tests."], "structure": {"cell": {"a": 7.185, "b": 8.048, "c": 11.234, "beta": 95.8}, "sites": [["C", "2a", -0.0257, 0.0017, 0.2302], ["C", "2a", 0.1838, 0.0444, 0.2588], ["C", "2a", 0.2047, 0.2299, 0.2564], ["C", "2a", 0.2243, 0.5, 0.1473], ["C", "2a", 0.2197, 0.3143, 0.1545], ["C", "2a", 0.2182, 0.7095, 0.4783], ["C", "2a", 0.2253, 0.2184, 0.0447], ["C", "2a", 0.2329, 0.2467, 0.4703], ["C", "2a", 0.2473, 0.9752, 0.3807], ["C", "2a", 0.2562, 0.0537, 0.0448], ["C", "2a", 0.265, 0.9518, 0.9348], ["C", "2a", 0.2843, 0.0725, 0.479], ["C", "2a", 0.2988, 0.9669, 0.1634], ["C", "2a", 0.3617, 0.0171, 0.602], ["C", "2a", 0.4896, 0.4759, 0.8021], ["H", "2a", 0.0472, 0.3677, 0.7645], ["H", "2a", 0.074, 0.5455, 0.8595], ["H", "2a", 0.1089, 0.5603, 0.7056], ["H", "2a", 0.1112, 0.5459, 0.0829], ["H", "2a", 0.1367, 0.7794, 0.5375], ["H", "2a", 0.1392, 0.6029, 0.4416], ["H", "2a", 0.1518, 0.8598, 0.9255], ["H", "2a", 0.2109, 0.5584, 0.2333], ["H", "2a", 0.2038, 0.2856, 0.9605], ["H", "2a", 0.2544, 0.0287, 0.8545], ["H", "2a", 0.2513, -0.011, 0.6592], ["H", "2a", 0.2572, 0.8366, 0.1543], ["H", "2a", 0.3485, 0.6654, 0.526], ["H", "2a", 0.3555, 0.5426, 0.1156], ["H", "2a", 0.3955, 0.8804, 0.939], ["H", "2a", 0.4454, 0.1173, 0.6453], ["H", "2a", 0.4162, 0.4249, 0.8742], ["H", "2a", 0.4508, 0.9083, 0.5988], ["H", "2a", 0.4453, 0.4066, 0.7207], ["H", "2a", 0.4457, 0.6053, 0.7888], ["O", "2a", 0.1818, 0.3165, 0.3601], ["O", "2a", 0.2266, 0.3374, 0.5562], ["O", "2a", 0.2552, 0.8097, 0.377]], "relaxed_in": "r²SCAN+rVV10", "starting_structure": "a measured one from the Crystallography Open Database"}, "values": {"filled_shells": {"C 2p": {"electrons_per_atom": 2.8, "centre_eV": -5.47, "lower_mark_eV": -9.3, "upper_mark_eV": -2.2}, "H 1s": {"electrons_per_atom": 0.7, "centre_eV": -5.54, "lower_mark_eV": -9.7, "upper_mark_eV": -3.3}, "O 2p": {"electrons_per_atom": 4.3, "centre_eV": -4.96, "lower_mark_eV": -8.9, "upper_mark_eV": -1.8}}, "shares_within_0.3_eV_of_the_valence_band_top_percent": {"C 2p": 82, "O 2p": 10, "H 1s": 6, "the rest": 2}, "shares_within_0.3_eV_of_the_conduction_band_bottom_percent": {"C 2p": 71, "O 2p": 21, "H 1s": 3, "the rest": 5}, "shares_of_the_highest_filled_state_percent": {"C 2p": 83, "O 2p": 10, "H 1s": 6, "the rest": 2}, "shares_of_the_lowest_empty_state_percent": {"C 2p": 72, "O 2p": 19, "H 1s": 4, "the rest": 5}}, "ground_state": {"method": "r²SCAN+rVV10", "program": "our DFT code", "energy_above_hull_meV_per_atom": 170, "magnetic_order": "none"}, "notes_on_the_results": {"notes": ["The remaining notes are on the crystal's structure and ground state.", "Its volume ends 9% smaller than in the measured structure from which it began. The calculation leaves out thermal and zero-point expansion."]}, "run_times": {"this_property": ["Our DFT code, r²SCAN+rVV10 single point with density of states (76 atoms, 36 k-points, 280-point k-mesh for the density of states): 6.0 min on 16 vCPUs (Intel Xeon)."]}}